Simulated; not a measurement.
{"series": "Ions by the loss of OH from Re(OH)ₙ, in the gas", "what_changes": "the number of OH ligands, n", "about": "These values are gathered from the members' own records, and the series may have further members that aren't given here. A pair of members is compared in the methods that have both. The methods disagree on it if two put it in opposite orders, each by more than any stated margin, and it's otherwise too close to tell if one is within that margin. Signs are counted likewise. A percentage is null where the mean size is within the margin. Agreement between methods doesn't show that they're right.", "quantities": [{"quantity": "the threshold at 0 K of dissociative attachment, with the electron on what is lost, in eV", "methods_and_checks": ["A threshold is the least energy that an electron has to bring for the parts at rest, with no barrier or resonance calculated, and a negative one means that the step gives out energy. Single points in PySCF, in a triple-zeta basis with diffuse functions (quadruple zeta for CCSD(T)), on ωB97X-D3(BJ) structures, with a shared spin–orbit shift and, unless the value is vertical, zero-point energy. A member may never have been made. Each ion has the lowest form that any start reached. Other isomers weren't searched for, and may lie lower. Thresholds of attachment aren't checked against measurements."], "members": [{"member": "e⁻ + Re(OH) → Re + OH⁻", "note": "The spin–orbit shift, which is only rough for a transition metal's ions, is 0.34 eV for this value.", "ωB97M-V": 1.83, "PBE0-D3(BJ)": 2.02, "r²SCAN-D4": 2.19, "B2GP-PLYP-D3(BJ)": 1.82, "CCSD(T)": 1.64}, {"member": "e⁻ + Re(OH)2 → Re(OH) + OH⁻", "note": "The doublet of Re(OH)2 lies too close to its quartet to be sure of its spin.", "ωB97M-V": 2.86, "PBE0-D3(BJ)": 2.95, "r²SCAN-D4": 3.03, "B2GP-PLYP-D3(BJ)": 2.85, "CCSD(T)": 2.72}, {"member": "e⁻ + Re(OH)3 → Re(OH)2 + OH⁻", "note": "The spin–orbit shift, which is only rough for a transition metal's ions, is 0.35 eV for this value. The doublet of Re(OH)2 lies too close to its quartet to be sure of its spin.", "ωB97M-V": 2.27, "PBE0-D3(BJ)": 2.53, "r²SCAN-D4": 2.75, "B2GP-PLYP-D3(BJ)": 2.39, "CCSD(T)": 2.25}, {"member": "e⁻ + Re(OH)4 → Re(OH)3 + OH⁻", "ωB97M-V": 1.67, "PBE0-D3(BJ)": 1.71, "r²SCAN-D4": 1.82, "B2GP-PLYP-D3(BJ)": 1.67, "CCSD(T)": 1.67}], "agreement": {"margin": 0.05, "all methods": {"on_each_member's_sign": {"agree": 4, "disagree": 0}, "on_each_pair's_order": {"agree": 5, "disagree": 0, "too_close_to_tell": 1}}, "PBE0-D3(BJ) against ωB97M-V": {"on_each_member's_sign": {"agree": 4, "disagree": 0}, "on_each_pair's_order": {"agree": 6, "disagree": 0}, "mean_difference": 0.145, "mean_absolute_difference_as_percent_of_the_mean_size": 6.7, "mean_absolute_difference_in_changes_between_members_as_percent_of_their_mean_size": 19.0}, "r²SCAN-D4 against ωB97M-V": {"on_each_member's_sign": {"agree": 4, "disagree": 0}, "on_each_pair's_order": {"agree": 6, "disagree": 0}, "mean_difference": 0.29, "mean_absolute_difference_as_percent_of_the_mean_size": 13.4, "mean_absolute_difference_in_changes_between_members_as_percent_of_their_mean_size": 29.4}, "B2GP-PLYP-D3(BJ) against ωB97M-V": {"on_each_member's_sign": {"agree": 4, "disagree": 0}, "on_each_pair's_order": {"agree": 6, "disagree": 0}, "mean_difference": 0.025, "mean_absolute_difference_as_percent_of_the_mean_size": 1.6, "mean_absolute_difference_in_changes_between_members_as_percent_of_their_mean_size": 10.0}, "CCSD(T) against ωB97M-V": {"on_each_member's_sign": {"agree": 4, "disagree": 0}, "on_each_pair's_order": {"agree": 5, "disagree": 0, "too_close_to_tell": 1}, "mean_difference": -0.0875, "mean_absolute_difference_as_percent_of_the_mean_size": 4.1, "mean_absolute_difference_in_changes_between_members_as_percent_of_their_mean_size": 17.2}}}, {"quantity": "the threshold at 0 K of dissociative ionisation, in eV", "methods_and_checks": ["A threshold is the least energy that an electron has to bring for the parts at rest, with no barrier or resonance calculated, and a negative one means that the step gives out energy. Single points in PySCF, in a triple-zeta basis with diffuse functions (quadruple zeta for CCSD(T)), on ωB97X-D3(BJ) structures, with a shared spin–orbit shift and, unless the value is vertical, zero-point energy. A member may never have been made. Each ion has the lowest form that any start reached. Other isomers weren't searched for, and may lie lower. The check that follows covers only the members that are marked as within it. On 16 measured thresholds of dissociative ionisation (of halomethanes, three hydrides and three carbonyls), ωB97M-V is off by a mean of 0.25 eV (2.1%), which passes the limit of 3% that was set beforehand, as do its trends."], "members": [{"member": "e⁻ + Re(OH) → Re⁺ + OH + 2 e⁻", "note": "ωB97M-V is 0.37 eV from CCSD(T) for this value, so the main value is unsure. The spin–orbit shift, which is only rough for a transition metal's ions, is 0.37 eV for this value.", "ωB97M-V": 11.5, "PBE0-D3(BJ)": 11.1, "r²SCAN-D4": 11.15, "B2GP-PLYP-D3(BJ)": 11.39, "CCSD(T)": 11.13}, {"member": "e⁻ + Re(OH)2 → Re(OH)⁺ + OH + 2 e⁻", "note": "The spin–orbit shift, which is only rough for a transition metal's ions, is 0.45 eV for this value. The doublet of Re(OH)2 lies too close to its quartet to be sure of its spin.", "ωB97M-V": 12.5, "PBE0-D3(BJ)": 12.1, "r²SCAN-D4": 12.14, "B2GP-PLYP-D3(BJ)": 12.39, "CCSD(T)": 12.28}, {"member": "e⁻ + Re(OH)3 → Re(OH)2⁺ + OH + 2 e⁻", "note": "The methods disagree on the spin of Re(OH)2⁺: the quintet is lower in PBE0-D3(BJ) and r²SCAN-D4, by up to 0.07 eV. The relaxed Re(OH)2⁺ is taken as the triplet in every method. The spin–orbit shift, which is only rough for a transition metal's ions, is 0.43 eV for this value.", "ωB97M-V": 11.61, "PBE0-D3(BJ)": 11.6, "r²SCAN-D4": 11.74, "B2GP-PLYP-D3(BJ)": 11.61, "CCSD(T)": 11.64}, {"member": "e⁻ + Re(OH)4 → Re(OH)3⁺ + OH + 2 e⁻", "note": "The doublet of Re(OH)3⁺ lies too close to its quartet to be sure of its spin.", "ωB97M-V": 10.95, "PBE0-D3(BJ)": 10.68, "r²SCAN-D4": 10.84, "B2GP-PLYP-D3(BJ)": 10.94, "CCSD(T)": 11.04}], "agreement": {"margin": 0.05, "all methods": {"on_each_member's_sign": {"agree": 4, "disagree": 0}, "on_each_pair's_order": {"agree": 6, "disagree": 0}}, "PBE0-D3(BJ) against ωB97M-V": {"on_each_member's_sign": {"agree": 4, "disagree": 0}, "on_each_pair's_order": {"agree": 6, "disagree": 0}, "mean_difference": -0.27, "mean_absolute_difference_as_percent_of_the_mean_size": 2.3, "mean_absolute_difference_in_changes_between_members_as_percent_of_their_mean_size": 27.3}, "r²SCAN-D4 against ωB97M-V": {"on_each_member's_sign": {"agree": 4, "disagree": 0}, "on_each_pair's_order": {"agree": 6, "disagree": 0}, "mean_difference": -0.172, "mean_absolute_difference_as_percent_of_the_mean_size": 2.0, "mean_absolute_difference_in_changes_between_members_as_percent_of_their_mean_size": 35.9}, "B2GP-PLYP-D3(BJ) against ωB97M-V": {"on_each_member's_sign": {"agree": 4, "disagree": 0}, "on_each_pair's_order": {"agree": 6, "disagree": 0}, "mean_difference": -0.0575, "mean_absolute_difference_as_percent_of_the_mean_size": 0.5, "mean_absolute_difference_in_changes_between_members_as_percent_of_their_mean_size": 9.0}, "CCSD(T) against ωB97M-V": {"on_each_member's_sign": {"agree": 4, "disagree": 0}, "on_each_pair's_order": {"agree": 6, "disagree": 0}, "mean_difference": -0.117, "mean_absolute_difference_as_percent_of_the_mean_size": 1.5, "mean_absolute_difference_in_changes_between_members_as_percent_of_their_mean_size": 34.2}}}, {"quantity": "the threshold at 0 K of dissociative attachment, with the electron on what remains, in eV", "methods_and_checks": ["A threshold is the least energy that an electron has to bring for the parts at rest, with no barrier or resonance calculated, and a negative one means that the step gives out energy. Single points in PySCF, in a triple-zeta basis with diffuse functions (quadruple zeta for CCSD(T)), on ωB97X-D3(BJ) structures, with a shared spin–orbit shift and, unless the value is vertical, zero-point energy. A member may never have been made. Each ion has the lowest form that any start reached. Other isomers weren't searched for, and may lie lower. Thresholds of attachment aren't checked against measurements."], "members": [{"member": "e⁻ + Re(OH)2 → Re(OH)⁻ + OH", "note": "The spin–orbit shift, which is only rough for a transition metal's ions, is 0.47 eV for this value. The doublet of Re(OH)2 lies too close to its quartet to be sure of its spin.", "ωB97M-V": 3.86, "PBE0-D3(BJ)": 3.81, "r²SCAN-D4": 3.9, "B2GP-PLYP-D3(BJ)": 3.91, "CCSD(T)": 3.62}, {"member": "e⁻ + Re(OH)3 → Re(OH)2⁻ + OH", "ωB97M-V": 3.09, "PBE0-D3(BJ)": 3.24, "r²SCAN-D4": 3.59, "B2GP-PLYP-D3(BJ)": 3.24, "CCSD(T)": 2.99}, {"member": "e⁻ + Re(OH)4 → Re(OH)3⁻ + OH", "ωB97M-V": 2.78, "PBE0-D3(BJ)": 2.78, "r²SCAN-D4": 2.99, "B2GP-PLYP-D3(BJ)": 2.86, "CCSD(T)": 2.75}], "agreement": {"margin": 0.05, "all methods": {"on_each_member's_sign": {"agree": 3, "disagree": 0}, "on_each_pair's_order": {"agree": 3, "disagree": 0}}, "PBE0-D3(BJ) against ωB97M-V": {"on_each_member's_sign": {"agree": 3, "disagree": 0}, "on_each_pair's_order": {"agree": 3, "disagree": 0}, "mean_difference": 0.0333, "mean_absolute_difference_as_percent_of_the_mean_size": 2.1, "mean_absolute_difference_in_changes_between_members_as_percent_of_their_mean_size": 18.5}, "r²SCAN-D4 against ωB97M-V": {"on_each_member's_sign": {"agree": 3, "disagree": 0}, "on_each_pair's_order": {"agree": 3, "disagree": 0}, "mean_difference": 0.25, "mean_absolute_difference_as_percent_of_the_mean_size": 7.7, "mean_absolute_difference_in_changes_between_members_as_percent_of_their_mean_size": 42.6}, "B2GP-PLYP-D3(BJ) against ωB97M-V": {"on_each_member's_sign": {"agree": 3, "disagree": 0}, "on_each_pair's_order": {"agree": 3, "disagree": 0}, "mean_difference": 0.0933, "mean_absolute_difference_as_percent_of_the_mean_size": 2.9, "mean_absolute_difference_in_changes_between_members_as_percent_of_their_mean_size": 9.3}, "CCSD(T) against ωB97M-V": {"on_each_member's_sign": {"agree": 3, "disagree": 0}, "on_each_pair's_order": {"agree": 3, "disagree": 0}, "mean_difference": -0.123, "mean_absolute_difference_as_percent_of_the_mean_size": 3.8, "mean_absolute_difference_in_changes_between_members_as_percent_of_their_mean_size": 19.4}}}]}